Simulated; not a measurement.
{"formula": "In2GaCl3", "space_group": "P-1", "property": "effective masses", "method": {"name": "r²SCAN+rVV10 without spin–orbit coupling or phonons, as the bare bands' conductivity masses, averaged over each edge's carriers at 300 K", "program": "The DFT code and BoltzTraP2 26.3.1", "known_error": "In our tests against HSE06 with spin–orbit coupling, r²SCAN's mean masses were 8% off for the electrons of 12 semiconductors and 13% off for the holes of nine, which were mostly too light."}, "notes": ["A carrier's mass is the harmonic mean over directions.", "The distance to the next band is the least at one k-point, among the states within 0.1 eV of the edge.", "Spin–orbit coupling on its heavy atoms can change the masses markedly.", "Coordinates of k are in the reciprocal axes of the conventional cell.", "The remaining notes are on the crystal's structure and ground state.", "The gap of a halide in r²SCAN+rVV10 is typically 25 to 35% too narrow, by our tests."], "values": {"electron_mass_mₑ": 0.43, "electron_masses_by_direction_mₑ": {"at 14° from [101]": 0.4, "at 9° from [11−1]": 0.42, "at 18° from [011]": 0.49}, "electron_density_of_states_mass_mₑ": 0.69, "effective_density_of_conduction_states_at_300_K_per_cm3": 1.4e+19, "conduction_bottom_at": "near k = (−0.6, 0.23, 0.21)", "distance_to_the_next_conduction_band_eV": 0.03, "hole_mass_mₑ": 0.4, "hole_masses_by_direction_mₑ": {"at 5° from [1−1−1]": 0.22, "at 20° from the normal to the bc plane": 0.41, "along [01−1]": 1.7}, "hole_density_of_states_mass_mₑ": 0.78, "effective_density_of_valence_states_at_300_K_per_cm3": 1.7e+19, "valence_top_at": "near k = (−0.48, 0.26, 0.25)", "distance_to_the_next_valence_band_eV": 0.75}, "structure": {"cell": {"a": 6.06, "b": 7.613, "c": 7.67, "alpha": 100.92, "beta": 103.9, "gamma": 103.43}, "sites": [["In", "2i", 0.0898, 0.3146, 0.0288], ["In", "2i", 0.2598, 0.3371, 0.6455], ["Ga", "2i", 0.4214, 0.9506, 0.6869], ["Cl", "2i", 0.1229, 0.0711, 0.2607], ["Cl", "2i", 0.2565, 0.6029, 0.4185], ["Cl", "2i", 0.3901, 0.7523, 0.9186]], "relaxed_in": "r²SCAN+rVV10", "starting_structure": "a calculated one from the Alexandria database"}, "ground_state": {"method": "r²SCAN+rVV10", "program": "dft", "energy_above_hull_meV_per_atom": 76, "magnetic_order": "none"}, "run_times": {"this_property": ["r²SCAN+rVV10 single point with band energies, 5 runs (12 atoms, 36 k-points): from 16 s (bands at 265 k-points) to 35 s (bands at 246 k-points) on 16 vCPUs, summing to 2.1 min.", "r²SCAN+rVV10 single point with band energies (12 atoms, 36 k-points, bands at 2 k-points): 14 s on 4 vCPUs (Intel Xeon).", "BoltzTraP2, band interpolation and Boltzmann transport (12 atoms, 3 bands, 567 irreducible k-points): 6 s on 4 vCPUs (AMD EPYC).", "Together these used 34 vCPU-minutes."]}}